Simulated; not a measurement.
{"formula": "LaSbS2Br2", "space_group": "P2_1/c", "property": "point defect", "of": {"defect": "S on Br's site", "site": ["Br", "4e", 0.4223, 0.1208, 0.3685]}, "method": {"name": "DD-RSH-CAM supercell at one k-point, with the atoms held where r²SCAN+rVV10 left them after a search in PBEsol, and corrected for its size", "program": "VASP 6.6.1, with our DFT code for the band gap and the permittivities, and pydefect 0.10.1 for the correction"}, "notes": ["VASP then ran DD-RSH-CAM on four of the defect's structures and on the perfect cell, with the atoms held. Those are the states that were stable in r²SCAN or might become so, and the hybrid hasn't tested any other charge. The valence-band top is the perfect cell's highest level, moved by r²SCAN's step from its k-point to the true top, and the gap of 3.5 eV is DD-RSH-CAM's by our DFT code. These values leave out spin–orbit coupling, which narrows the ground state's gap by 0.07 eV. DD-RSH-CAM's share of exact exchange falls from 100% at short range to 18% at long range, which is the inverse of the crystal's electronic permittivity, and is half way between at 0.4 Å.", "Only the nearest neighbours are listed, so longer bonds may be left out.", "The remaining notes are on the crystal's structure and ground state.", "The gap in r²SCAN+rVV10 is typically 20 to 30% too narrow, by our tests."], "caution": "Some of these results are doubtful; see the notes after them.", "values": {"host_band_gap_eV": 3.49, "stable_charges": [1, -1], "transition_levels": [{"charges": "+1/-1", "above_valence_band_eV": 1.52, "below_conduction_band_eV": 1.97}]}, "structure": {"cell": {"a": 8.796, "b": 9.226, "c": 17.235, "beta": 104.43}, "sites": [["La", "4e", 0.1125, 0.1307, 0.2354], ["La", "4e", 0.3775, 0.6239, 0.256], ["Sb", "4e", 0.2277, 0.6584, 0.9462], ["Sb", "4e", 0.2328, 0.0464, 0.9569], ["S", "4e", 0.0287, 0.6498, 0.4492], ["S", "4e", 0.1613, 0.6699, 0.8017], ["S", "4e", 0.1644, 0.0703, 0.8121], ["S", "4e", 0.4262, 0.6481, 0.4483], ["Br", "4e", 0.0532, 0.617, 0.1261], ["Br", "4e", 0.3375, 0.5668, 0.6573], ["Br", "4e", 0.3419, 0.1801, 0.6647], ["Br", "4e", 0.4223, 0.1208, 0.3685]], "relaxed_in": "r²SCAN+rVV10", "starting_structure": "a measured one from the Crystallography Open Database"}, "ground_state": {"method": "r²SCAN+rVV10", "program": "our DFT code", "energy_above_hull_meV_per_atom": 0, "magnetic_order": "none"}, "notes_on_the_results": {"notes": ["Charges from +1 to −1 were calculated, in a supercell of 96 atoms whose images lie 12.7 Å apart. There, at one mean-value k-point, away from Γ, VASP relaxed eleven defect structures with PBEsol, and then, with r²SCAN+rVV10, the best at each charge that the defect held. A relaxation stops, often at its first step in the second functional, once it is predicted to gain under 4 meV more in the first or 8 meV in the second, and that gain is counted. One that runs out of steps may have up to 50 meV left. The size correction (after Kumagai and Oba) uses a static permittivity of 9.7 to 13.4 by axis. Of three sites it is on the one that is lowest at a charge of −1, by 0.01 and 0.08 eV in PBEsol. Its other charges were started only there, and on another site its levels may differ. Of the four sites that Br has, only three were calculated.", "As the Fermi level rises through the gap, the defect's charge goes from +1 to −1. (+1/−1) lies 1.52 eV above the valence-band top and 1.97 eV below the conduction-band bottom. It takes more than one electron at once (negative U), and there the charge 0 lies 0.43 eV higher.", "Counting from the valence-band top, the study from r²SCAN+rVV10's energies, in HSE06's gap of 3.0 eV, has (+1/−1) at 1.08 eV. That puts (+1/−1) 1.91 eV below HSE06's conduction-band bottom.", "At a charge of −1, it has 1 Sb at 2.51 Å, 2 La at 3.01 to 3.09 Å, 3 S at 3.37 to 3.93 Å and 2 Br at 3.57 to 3.79 Å, where Br had 2 La at 3.09 Å, 3 S at 3.53 to 3.77 Å, 1 Sb at 3.54 Å and 2 Br at 3.60 to 3.67 Å, and lies 0.3 Å off the site, and one Sb atom has moved 0.8 Å towards the defect's site. At a charge of +1, it has 2 S at 2.07 to 3.70 Å, 2 La at 2.91 to 3.14 Å, 1 Sb at 3.40 Å and 2 Br at 3.52 to 3.82 Å, where Br had 2 La at 3.09 Å, 3 S at 3.53 to 3.77 Å, 1 Sb at 3.54 Å and 2 Br at 3.60 to 3.67 Å (of which 1 S is now 4.08 Å away), and lies 0.4 Å off the site, and one S atom has moved 1.1 Å towards the defect's site."], "on_the_method": {"known_error": "This sort of defect wasn't checked systematically, but donors' levels deeper than 0.1 eV were 0.4 eV from measured ones on average, and anion vacancies' 0.2 eV."}}, "run_times": {"this_property": ["Our DFT code, r²SCAN DFPT permittivity and Born charges with their ground state (48 atoms, 12 k-points, further k-points of its own for the field's response): 2.5 min on 16 vCPUs (AMD EPYC).", "Our DFT code, RPA@r²SCAN dielectric matrix at one q-point with its ground state (48 atoms, 1 k-point, 5,650 empty bands, 100 eV screening cutoff): 18 min on 16 vCPUs (AMD EPYC).", "Our DFT code, DD-RSH-CAM single point (48 atoms, 4 k-points): 3.5 min on 32 vCPUs (AMD EPYC).", "Our DFT code, DD-RSH-CAM's screened stand-in single point with band energies (48 atoms, 4 k-points, bands at 3 k-points): 17 min on 32 vCPUs (Intel Xeon).", "Our DFT code, r²SCAN single point, 2 runs (48 atoms): 24 s (36 k-points) and 37 s (12 k-points) on 16 vCPUs.", "Our DFT code, r²SCAN single point with band energies, 2 runs (48 atoms, 12 k-points): 36 s (bands at 38 k-points) and 37 s (bands at 37 k-points) on 16 vCPUs (AMD EPYC).", "Our DFT code, HSE06 single point with band energies (48 atoms, 4 k-points, bands at 3 k-points): 15 min on 32 vCPUs (Intel Xeon).", "Our DFT code, r²SCAN single point with band energies (48 atoms, 16 k-points, bands at 4 k-points): 39 s on 16 vCPUs (Intel Xeon).", "Our DFT code, r²SCAN DFPT Γ-point phonons, permittivity and Born charges with their ground state (48 atoms, 12 k-points, further k-points of its own for the field's response): 15 min on 16 vCPUs (Intel Xeon).", "pydefect, finite-size charge corrections, 21 runs: 2 to 8 s each on 4 vCPUs (AMD EPYC), summing to 64 s.", "Its runs, timed or not, include those on the perfect crystal, and the semilocal search for the defect's structures."]}}